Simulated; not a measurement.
{"reaction": "[Cd(H₂O)₇]²⁺ + C₂H₆O₇P₂²⁻ ⇌ [Cd(C₂H₆O₇P₂)(H₂O)₄] + 3 H₂O", "what": "Binding of C₂H₆O₇P₂²⁻, to give Cd(II) with 1 × 1-hydroxyethane-1,1-diphosphonate, at a net charge of 0", "ligand": {"name": "1-hydroxyethane-1,1-diphosphonate", "as_a_neutral_molecule": "C₂H₈O₇P₂", "SMILES_without_its_movable_protons,_and_with_its_donors_numbered": "[O-:1]P([O-:2])(=[O:3])C(C)([O-:7])P([O-:4])([O-:5])=[O:6]"}, "about": "An equilibrium in water at 25 °C and infinite dilution, of the sort that decides what wet etches, cleans and polishes dissolve and keep in solution. A complex here has one central atom, and is given in its lowest form found, with whatever number of bound waters that has. Ions and ligands are crossed to fill series, so many of these species would really precipitate, polymerise or react further, or form too slowly to be seen, and none of that is considered.", "series": ["Binding of C₂H₆O₇P₂²⁻, to give M(II) with 1 × 1-hydroxyethane-1,1-diphosphonate, at a net charge of 0", "Binding of L, with a charge of −2, to give Cd(II) with 1 × L, at a net charge of 0", "Binding of C₂H₆O₇P₂²⁻, to give Cd(II) with n × 1-hydroxyethane-1,1-diphosphonate, at a net charge of +2 − 2n"], "method": {"solvent": "There are two models of the water, both inside a continuum. The fuller one gives each solute 12 explicit outer waters, beyond any that are bound to its centre. The other has no outer waters. The continuum has no hydrogen bonds, and hydrates small or highly charged ions too weakly, so without outer waters a reaction that neutralises charge is often too favourable by many powers of ten.", "structures": "The learned potential OrbMol-v2, with a cheap continuum and corrections from DFT, searched the number of bound waters, the donors, the protons' places, the shape and the conformation. The lowest forms were then relaxed in B3LYP-D4 by PySCF, in C-PCM water with SMD's radii, with def2-SVP on H to F, def2-TZVP on heavier atoms (less the main groups' f functions), and diffuse functions on N, chalcogens and halogens. They were ranked by their free energy in ωB97M-V, the main method, less 8 kJ/mol for each bound water, which is our estimate of its gain from outer waters. The lowest was given outer waters, as were any close second and any likely form with one or two more bound waters, which may last only among outer ones. The lowest of those was then taken, by that method and the potential's vibrations, or by DFT's own where those were in doubt. It's used in every method. The model with no outer waters uses the form from which that cluster was begun, which needn't be its own lowest. Except under its clusters, a species is described below as it is with no outer waters.", "outer_waters": "The learned potential searched about 250 arrangements of the outer waters on that form, and B3LYP-D4 relaxed the whole of the likeliest cluster in which the solute keeps its protons and ligands. Its vibrations are from one-sided differences of DFT's forces, less the potential's estimate of their anharmonic error. A solute X has the chemical potential of X(H₂O)₁₂, less that of (H₂O)₁₂ at a twelfth of the liquid's concentration. One minimum so stands for the liquid's many arrangements. Bound waters may come off as it relaxes, which leaves more than 12 outer ones, and those further ones are subtracted at water's own chemical potential. The solute's conformation isn't searched again among the waters, so it may keep an inner hydrogen bond that they would really open. A free ligand, or an ion with only water's ligands, usually has the mean of two or three independent searches. Any CCSD(T) value with outer waters is ωB97M-V's, plus what CCSD(T) changes in the reaction without them, in which each proton is for this counted as H₃O⁺ less H₂O. There is none if a species has another form among the waters.", "free_energies": "All methods share the terms for nuclear motion: a rigid rotor with B3LYP-D4's unscaled harmonic vibrations, from differences of its forces, with Grimme's free-rotor entropy for modes under about 100 cm⁻¹. Small imaginary wavenumbers, which waters' nearly free turns often give, count as real. The terms include the spin's multiplicity and the symmetry number, which for a complex and its clusters is that of its donors on the nearest ideal polyhedron, halved if it's chiral and its ligand isn't. A linear complex has the whole molecule's, if that is larger. Other forms, conformers and orbital degeneracy aren't counted. Solutes are at 1 mol/L, and water is the pure liquid.", "open_forms": "Where one of the free ligand's lowest forms was closed by a hydrogen bond from an acidic OH, its open conformers were searched too, and the lowest was also given outer waters, unless it lay far higher.", "energies": "Final energies are single points by PySCF, in the def2-TZVPD basis with density fitting, in SMD's continuum of water at 25 °C, with SMD18's radii for Br and I and at least 2 Å for each metal. Elements past Kr have def2's scalar-relativistic core potentials, and there is no other relativity, no spin–orbit coupling and no counterpoise correction. The second continuum is C-PCM, with 1.2 times the van der Waals radii (1.32 Å for H, and at least 2.4 Å for metals) and no surface tensions. The values in a vacuum are on the same structures. There most ions with two or more negative charges don't bind their last electrons, which only the basis holds in.", "water": "With outer waters, a water molecule's chemical potential is the step from (H₂O)₁₂ to (H₂O)₁₃, by the means of about 16 searches of each. Without them, it's that of one molecule in the continuum, at 55.34 mol/L.", "properties": "Charges, spins and Wiberg's bond orders are of ωB97M-V's orbitals in SMD, in intrinsic atomic orbitals that are built on the free atoms' Hartree–Fock orbitals. The frontier levels are that calculation's too, where the lowest empty one is often a diffuse state, and the dipole is about the centre of mass.", "tests": "Of 464 species that were searched again with twice the starts, 13 came out over 14 kJ/mol lower with outer waters, which is 2.5 powers of ten in a constant, and 13 as much higher. The largest fall was 25 kJ/mol. Of 925 searches of outer waters on ions that had several, 1 ended over 25 kJ/mol above their middle one, or the lower of two. Such a stray is left out, but wouldn't be noticed in a complex with a ligand, which nearly always has only one. In 189 reactions with no outer waters, ωB97M-V/def2-QZVPPD was 2.9 kJ/mol from the main method on average (4.2% of their free energies' mean size). In 189 reactions with no outer waters, ωB97M-V by Psi4 was 0.9 kJ/mol from the main method on average (1.3% of their free energies' mean size).", "runs": "The runs below include those on rival forms, whose warnings needn't apply to the forms that are used."}, "results": [{"model": "with 12 outer waters", "equation": "[Cd(H₂O)₇]²⁺ + C₂H₆O₇P₂²⁻ ⇌ [Cd(C₂H₆O₇P₂)(H₂O)₄] + 3 H₂O", "known_error": "Against 553 binding constants that were measured, or follow from measured constants, ωB97M-V's values with 12 outer waters were 2.5 powers of ten off on average (50% of their mean size), with a mean error of +1.8. The other methods' average misses were: PBE0-D3(BJ) 3.3, r²SCAN-D4 2.9, CCSD(T) 2.5 (on 131). Between like-charged cases that differ only in the ion or the ligand, the 2741 changes were off by 67% of their measured mean size, and 92% of the 1754 of a power of ten or more had the right sign. Within one oxidation state, the 2708 changes were off by 67% of their measured mean size, and 92% of the 1736 of a power of ten or more had the right sign. The check of ωB97M-V, whose marks were 2 powers of ten, 50% and 85%, was missed. For the 172 with a ligand that we class, like this one, as binding by two donors, the mean error was +2.3, with a standard deviation of 1.8. For the 77 with this case's charges, the mean error was +2.1, with a standard deviation of 2.1. For the 25 with this ion, the mean error was +1.1, with a standard deviation of 2.6. For the 5 with this ligand, the mean error was +2.5, with a standard deviation of 1.8.", "scatter": "Independent searches of one solute's outer waters scatter by about 6 kJ/mol, which here is a standard deviation of about 1.4 in the value.", "log₁₀ K of binding": {"ωB97M-V": 7.1, "PBE0-D3(BJ)": 11.6, "r²SCAN-D4": 8.8}, "agreement": "The 3 methods agree in sign, and span 4.5, or 63% of ωB97M-V's value. They share the structures and the model of the water, whose errors aren't in that spread."}, {"model": "with no outer waters", "equation": "[Cd(H₂O)₇]²⁺ + C₂H₆O₇P₂²⁻ ⇌ [Cd(C₂H₆O₇P₂)(H₂O)₄] + 3 H₂O", "known_error": "Against 553 binding constants that were measured, or follow from measured constants, ωB97M-V's values with no outer waters were 9.3 powers of ten off on average (185% of their mean size), with a mean error of +9.3. The other methods' average misses were: PBE0-D3(BJ) 10.0, r²SCAN-D4 10.1, LC-ωPBE-D3(BJ) 10.4, CCSD(T) 9.1 (on 188). Between like-charged cases that differ only in the ion or the ligand, the 2741 changes were off by 121% of their measured mean size, and 93% of the 1754 of a power of ten or more had the right sign. Within one oxidation state, the 2708 changes were off by 120% of their measured mean size, and 93% of the 1736 of a power of ten or more had the right sign. The check of ωB97M-V, whose marks were 2 powers of ten, 50% and 85%, was missed. For the 172 with a ligand that we class, like this one, as binding by two donors, the mean error was +9.8, with a standard deviation of 4.6. For the 77 with this case's charges, the mean error was +10.2, with a standard deviation of 3.4. For the 25 with this ion, the mean error was +6.9, with a standard deviation of 4.5. For the 5 with this ligand, the mean error was +17.5, with a standard deviation of 4.3.", "log₁₀ K of binding": {"ωB97M-V": 14.3, "PBE0-D3(BJ)": 16.1, "r²SCAN-D4": 14.4, "LC-ωPBE-D3(BJ)": 16.3}, "agreement": "The 4 methods agree in sign, and span 2.0, or 14% of ωB97M-V's value. They share the structures and the model of the water, whose errors aren't in that spread.", "in_another_continuum": {"ωB97M-V in C-PCM": 21.9}}], "free_energy's_parts_kJ_per_mol": {"ωB97M-V energy in a vacuum": -1535.0, "ωB97M-V SMD solvation": 1469.5, "B3LYP-D4 nuclear motion, with spin and symmetry": -15.9, "total with no outer waters": -81.4, "ωB97M-V change to the model with outer waters": 41.1, "total with 12 outer waters": -40.3}, "species": [{"species": "[Cd(H₂O)₇]²⁺", "spin": "singlet", "coordination_number": 7, "shape": "capped trigonal prismatic", "bonds_to_the_centre": [{"donor": "H₂O", "B3LYP-D4_lengths_Å": [2.363, 2.377, 2.39, 2.394, 2.402, 2.414, 2.434], "ωB97M-V_bond_orders": [0.1, 0.1, 0.09, 0.09, 0.09, 0.09, 0.08]}], "ωB97M-V_charges_e": {"Cd": 1.61, "H₂O, on average": 0.06}, "most_positive_proton": {"on": "O", "ωB97M-V_charge_e": 0.429, "B3LYP-D4_bond_length_Å": 0.971}, "ωB97M-V_levels_eV": {"highest filled": -11.826, "lowest empty": 0.205}, "ωB97M-V_dipole_D": 5.0, "ωB97M-V_SMD_solvation_energy_kJ_per_mol": -905.4, "B3LYP-D4_zero_point_energy_kJ_per_mol": 440.9, "B3LYP-D4_symmetric_stretch_of_the_bonds_to_the_centre_cm⁻¹": 290, "symmetry_number": 2, "searched": {"relaxations by the learned potential": 264, "constitutions ranked by DFT": 12, "forms that DFT began to relax": 7}, "other_forms": [{"form": "[Cd(H₂O)₆]²⁺", "spin": "singlet", "shape": "octahedral", "donors": {"H₂O": 6}, "free_energy_above_it_with_no_outer_waters_kJ_per_mol": {"ωB97M-V": -4.4, "PBE0-D3(BJ)": -9.8, "r²SCAN-D4": -1.4, "LC-ωPBE-D3(BJ)": -11.4}}, {"form": "[Cd(H₂O)₅]²⁺", "spin": "singlet", "shape": "trigonal bipyramidal", "donors": {"H₂O": 5}, "free_energy_above_it_with_no_outer_waters_kJ_per_mol": {"ωB97M-V": 10.3, "PBE0-D3(BJ)": 2.7, "r²SCAN-D4": 17.3, "LC-ωPBE-D3(BJ)": -0.6}}], "forms_compared_with_outer_waters": {"about": "Each is from its own search, and as DFT left it. Their free energies are by ωB97M-V and the learned potential's vibrations, and are unsure by about 10 kJ/mol. ", "forms": [{"form": "[Cd(H₂O)₇]²⁺", "spin": "singlet", "shape": "capped trigonal prismatic", "donors": {"H₂O": 7}, "free_energy_kJ_per_mol": 0}, {"form": "[Cd(H₂O)₆]²⁺", "spin": "singlet", "shape": "octahedral", "donors": {"H₂O": 6}, "free_energy_kJ_per_mol": 0}]}, "its_clusters_with_outer_waters": [{"hydrogen_bonds_given_to_the_outer_waters": 13, "hydrogen_bonds_taken_from_them": 3, "ωB97M-V_charge_on_them_e": 0.59, "B3LYP-D4_bonds_to_the_centre_Å": {"H₂O": [2.393, 2.398, 2.408, 2.408, 2.417, 2.456, 2.457]}, "ωB97M-V_chemical_potential_less_that_with_no_outer_waters_kJ_per_mol": -9.7}, {"hydrogen_bonds_given_to_the_outer_waters": 14, "hydrogen_bonds_taken_from_them": 4, "ωB97M-V_charge_on_them_e": 0.58, "B3LYP-D4_bonds_to_the_centre_Å": {"H₂O": [2.386, 2.4, 2.403, 2.42, 2.434, 2.437, 2.493]}, "ωB97M-V_chemical_potential_less_that_with_no_outer_waters_kJ_per_mol": -15.1}]}, {"species": "C₂H₆O₇P₂²⁻", "spin": "singlet", "the_ligands'_movable_protons_are_on": {"phosphoryl O": 2, "alcohol O": 1}, "most_positive_proton": {"on": "O", "ωB97M-V_charge_e": 0.421, "B3LYP-D4_bond_length_Å": 0.972}, "ωB97M-V_most_negative_donor's_charge_e": -1.14, "ωB97M-V_levels_eV": {"highest filled": -9.209, "lowest empty": 0.97}, "ωB97M-V_dipole_D": 12.96, "ωB97M-V_SMD_solvation_energy_kJ_per_mol": -886.7, "B3LYP-D4_zero_point_energy_kJ_per_mol": 276.3, "symmetry_number": 1, "searched": {"relaxations by the learned potential": 528, "constitutions ranked by DFT": 3, "forms that DFT began to relax": 5}, "other_forms": [{"form": "C₂H₆O₇P₂²⁻", "spin": "singlet", "the_ligands'_movable_protons_are_on": {"phosphoryl O": 2, "alcohol O": 1}, "conformation": "closed by a hydrogen bond from an acidic OH to another of its oxygens", "free_energy_above_it_with_no_outer_waters_kJ_per_mol": {"ωB97M-V": -16.5, "PBE0-D3(BJ)": -21.4, "r²SCAN-D4": -20.1, "LC-ωPBE-D3(BJ)": -18.7}}], "forms_compared_with_outer_waters": {"about": "Each is from its own search, and as DFT left it. Their free energies are by ωB97M-V and the learned potential's vibrations, and are unsure by about 10 kJ/mol. ", "forms": [{"form": "C₂H₆O₇P₂²⁻", "spin": "singlet", "the_ligands'_movable_protons_are_on": {"phosphoryl O": 2, "alcohol O": 1}, "free_energy_kJ_per_mol": 0}, {"form": "C₂H₆O₇P₂²⁻", "spin": "singlet", "the_ligands'_movable_protons_are_on": {"phosphoryl O": 2, "alcohol O": 1}, "conformation": "closed by a hydrogen bond from an acidic OH to another of its oxygens", "free_energy_kJ_per_mol": 5}]}, "its_clusters_with_outer_waters": [{"hydrogen_bonds_given_to_the_outer_waters": 3, "hydrogen_bonds_taken_from_them": 12, "ωB97M-V_charge_on_them_e": -0.51, "ωB97M-V_chemical_potential_less_that_with_no_outer_waters_kJ_per_mol": -48.8}, {"hydrogen_bonds_given_to_the_outer_waters": 3, "hydrogen_bonds_taken_from_them": 10, "ωB97M-V_charge_on_them_e": -0.44, "ωB97M-V_chemical_potential_less_that_with_no_outer_waters_kJ_per_mol": -50.6}, {"hydrogen_bonds_given_to_the_outer_waters": 2, "hydrogen_bonds_taken_from_them": 11, "ωB97M-V_charge_on_them_e": -0.51, "ωB97M-V_chemical_potential_less_that_with_no_outer_waters_kJ_per_mol": -40.6}]}, {"species": "[Cd(C₂H₆O₇P₂)(H₂O)₄]", "spin": "singlet", "coordination_number": 6, "shape": "octahedral", "opposite_each_other": ["H₂O and H₂O", "H₂O and phosphoryl O of C₂H₆O₇P₂", "H₂O and phosphoryl O of C₂H₆O₇P₂"], "bonds_to_the_centre": [{"donor": "phosphoryl O of C₂H₆O₇P₂", "B3LYP-D4_lengths_Å": [2.312, 2.328], "ωB97M-V_bond_orders": [0.11, 0.11]}, {"donor": "H₂O", "B3LYP-D4_lengths_Å": [2.335, 2.347, 2.347, 2.351], "ωB97M-V_bond_orders": [0.11, 0.1, 0.11, 0.11]}], "ωB97M-V_charges_e": {"Cd": 1.59, "C₂H₆O₇P₂": -1.68, "H₂O, on average": 0.02}, "the_ligands'_movable_protons_are_on": {"phosphoryl O": 2, "alcohol O": 1}, "most_positive_proton": {"on": "O", "ωB97M-V_charge_e": 0.433, "B3LYP-D4_bond_length_Å": 0.973}, "ωB97M-V_levels_eV": {"highest filled": -9.692, "lowest empty": 0.439}, "ωB97M-V_dipole_D": 15.86, "ωB97M-V_SMD_solvation_energy_kJ_per_mol": -230.3, "B3LYP-D4_zero_point_energy_kJ_per_mol": 537.4, "symmetry_number": 2, "searched": {"relaxations by the learned potential": 924, "constitutions ranked by DFT": 90, "forms that DFT began to relax": 17}, "other_forms": [{"form": "[Cd(C₂H₆O₇P₂)(H₂O)₅]", "spin": "singlet", "shape": "octahedral", "donors": {"phosphoryl O of C₂H₆O₇P₂": 1, "H₂O": 5}, "the_ligands'_movable_protons_are_on": {"phosphoryl O": 2, "alcohol O": 1}, "free_energy_above_it_with_no_outer_waters_kJ_per_mol": {"ωB97M-V": 15.1, "PBE0-D3(BJ)": 11.5, "r²SCAN-D4": 10.6, "LC-ωPBE-D3(BJ)": 15.8}}, {"form": "[Cd(C₂H₆O₇P₂)(H₂O)₃]", "spin": "singlet", "shape": "trigonal bipyramidal", "donors": {"phosphoryl O of C₂H₆O₇P₂": 2, "H₂O": 3}, "the_ligands'_movable_protons_are_on": {"phosphoryl O": 2, "alcohol O": 1}, "free_energy_above_it_with_no_outer_waters_kJ_per_mol": {"ωB97M-V": 7.0, "PBE0-D3(BJ)": 4.3, "r²SCAN-D4": 12.0, "LC-ωPBE-D3(BJ)": 1.1}}], "B3LYP-D4_harmonic_wavenumbers_cm⁻¹": "28 36 43 50 61 64 68 76 78 103 111 130 142 156 172 184 199 213 222 237 245 251 263 276 280 292 302 310 325 339 388 394 399 407 410 420 447 454 462 494 499 511 517 534 544 550 623 786 831 838 880 905 925 973 984 1032 1055 1077 1116 1134 1158 1164 1328 1385 1433 1448 1572 1577 1594 1598 3044 3130 3147 3229 3260 3694 3743 3747 3748 3750 3800 3803 3822 3825", "B3LYP-D4_atoms_Å": "Cd 0.000 0.000 0.000; O -0.842 1.501 1.567; P 0.069 2.624 2.017; O -0.536 3.304 3.341; O 1.498 2.276 2.334; C 0.108 3.941 0.706; C -0.977 5.000 0.892; O 1.387 4.593 0.763; P -0.044 3.142 -0.966; O -1.478 2.946 -1.370; O 0.558 4.257 -1.961; O 0.842 1.910 -0.995; H -0.808 5.543 1.833; H -0.952 5.721 0.062; H -1.974 4.539 0.923; O -1.915 0.303 -1.324; O 0.906 -1.474 -1.568; O 1.962 -0.154 1.286; O -1.017 -1.781 1.140; H -1.502 3.424 3.335; H 2.042 3.948 1.084; H 1.471 4.520 -1.747; H -2.720 0.080 -0.831; H -1.913 1.296 -1.406; H 0.218 -1.967 -2.045; H 1.465 -2.155 -1.159; H 2.751 -0.156 0.722; H 1.951 0.736 1.732; H -1.378 -1.486 1.992; H -0.375 -2.474 1.367", "forms_compared_with_outer_waters": {"about": "Each is from its own search, and as DFT left it. Their free energies are by ωB97M-V and the learned potential's vibrations, and are unsure by about 10 kJ/mol. ", "forms": [{"form": "[Cd(C₂H₆O₇P₂)(H₂O)₄]", "spin": "singlet", "shape": "octahedral", "donors": {"phosphoryl O of C₂H₆O₇P₂": 2, "H₂O": 4}, "the_ligands'_movable_protons_are_on": {"phosphoryl O": 2, "alcohol O": 1}, "free_energy_kJ_per_mol": 0}, {"form": "[Cd(C₂H₆O₇P₂)(H₂O)₅]", "spin": "singlet", "shape": "octahedral", "donors": {"phosphoryl O of C₂H₆O₇P₂": 1, "H₂O": 5}, "the_ligands'_movable_protons_are_on": {"phosphoryl O": 2, "alcohol O": 1}, "free_energy_kJ_per_mol": 16}]}, "its_clusters_with_outer_waters": [{"hydrogen_bonds_given_to_the_outer_waters": 8, "hydrogen_bonds_taken_from_them": 8, "ωB97M-V_charge_on_them_e": 0.14, "B3LYP-D4_bonds_to_the_centre_Å": {"phosphoryl O of C₂H₆O₇P₂": [2.312, 2.315], "H₂O": [2.318, 2.329, 2.35, 2.392]}, "ωB97M-V_chemical_potential_less_that_with_no_outer_waters_kJ_per_mol": -45.0}], "the_first_cluster's_B3LYP-D4_atoms_Å": "Cd 0.000 0.000 0.000; O -0.971 1.470 1.501; P -0.197 2.628 2.110; O -1.067 3.300 3.240; O 1.162 2.276 2.678; C 0.133 3.915 0.794; C -0.692 5.185 1.001; O 1.532 4.255 0.861; P -0.182 3.203 -0.892; O -1.655 3.011 -1.145; O 0.333 4.317 -1.905; O 0.676 1.951 -1.041; H -0.451 5.631 1.975; H -0.460 5.915 0.211; H -1.767 4.969 0.972; O -1.962 0.306 -1.333; O 1.077 -1.419 -1.483; O 1.934 0.003 1.335; O -0.996 -1.844 1.014; H -2.085 3.275 3.091; H 1.964 3.602 1.445; H 1.324 4.495 -1.875; H -2.705 -0.080 -0.813; H -2.046 1.291 -1.315; H 0.440 -1.514 -2.234; H 1.108 -2.287 -1.019; H 2.760 0.104 0.786; H 1.836 0.828 1.866; H -0.947 -1.744 2.008; H -0.432 -2.615 0.774; O -1.091 -1.388 3.646; H -1.864 -0.794 3.524; H -0.366 -0.800 3.968; O -3.562 -1.125 0.379; H -2.724 -1.606 0.579; H -4.199 -1.797 0.094; O 2.126 -2.460 2.516; H 2.049 -1.533 2.180; H 1.427 -2.536 3.184; O 0.928 0.269 4.598; H 1.053 1.004 3.952; H 1.773 -0.207 4.593; O -0.872 -1.196 -3.374; H -1.390 -0.645 -2.742; H -1.438 -1.956 -3.575; O -3.110 0.386 2.733; H -3.521 -0.151 2.025; H -2.321 0.781 2.281; O -3.907 3.648 0.210; H -3.069 3.423 -0.268; H -4.585 3.081 -0.187; O 1.021 -3.551 0.276; H 1.094 -4.513 0.199; H 1.518 -3.291 1.095; O -3.605 3.126 2.866; H -3.670 2.145 2.901; H -3.746 3.339 1.906; O 2.934 4.682 -1.568; H 3.204 3.761 -1.790; H 2.726 4.640 -0.612; O 3.149 1.943 -2.033; H 3.146 1.656 -2.959; H 2.199 1.911 -1.735; O 4.115 0.170 -0.208; H 4.884 0.560 0.234; H 3.861 0.819 -0.912"}], "run_times": ["a search by a learned potential (OrbMol-v2, with a cheap continuum), with single points by B3LYP-D4 in C-PCM water in PySCF, 2 runs (3 to 25 atoms): 18 to 315 s each on 8 vCPUs (AMD EPYC).", "relaxation of the likeliest forms by B3LYP-D4 in C-PCM water, in PySCF, 5 runs (16 to 25 atoms): 116 to 539 s each on 8 vCPUs (AMD EPYC, Intel Xeon).", "a search by a learned potential (OrbMol-v2, with a cheap continuum), with single points and forces by B3LYP-D4 in C-PCM water in PySCF (25 atoms): 228 s on 8 vCPUs (Intel Xeon).", "relaxation of the likeliest forms by B3LYP-D4 in C-PCM water, in PySCF (3 atoms): 17 s on 4 vCPUs (AMD EPYC).", "vibrations by B3LYP-D4 in C-PCM water, in PySCF (3 atoms): 5 s on 4 vCPUs (AMD EPYC).", "def2-TZVPD single points in PySCF, in four functionals in SMD water, and in ωB97M-V also in C-PCM and a vacuum, 11 runs (3 to 22 atoms): 11 to 741 s each on 4 vCPUs (AMD EPYC, Intel Xeon).", "vibrations by B3LYP-D4 in C-PCM water, in PySCF, 7 runs (16 to 27 atoms): 158 to 1,350 s each on 16 vCPUs (AMD EPYC, Intel Xeon).", "a search of outer waters by a learned potential (OrbMol-v2, with a cheap continuum), 13 runs (53 to 72 atoms): 618 to 1,426 s each on 32 vCPUs (AMD EPYC, Intel Xeon).", "relaxation with outer waters by B3LYP-D4 in C-PCM water, in PySCF, 10 runs (53 to 58 atoms): 500 to 1,436 s each on 16 vCPUs (AMD EPYC, Intel Xeon).", "def2-TZVPD single points in PySCF, in three functionals in SMD water, 8 runs (53 to 58 atoms): 619 to 843 s each on 32 vCPUs (AMD EPYC, Intel Xeon).", "def2-TZVPD single points in PySCF, in three functionals in SMD water, 2 runs (55 atoms): 931 to 1,082 s each on 16 vCPUs (AMD EPYC).", "vibrations with outer waters by B3LYP-D4 in C-PCM water, in PySCF, 15 runs (53 to 66 atoms): 1,894 to 4,040 s each on 32 vCPUs (AMD EPYC, Intel Xeon).", "a search by a learned potential (OrbMol-v2, with a cheap continuum), with single points by B3LYP-D4 in C-PCM water in PySCF, 2 runs (17 to 33 atoms): 123 to 1,051 s each on 16 vCPUs (AMD EPYC, Intel Xeon).", "a search by a learned potential (OrbMol-v2, with a cheap continuum), with single points and forces by B3LYP-D4 in C-PCM water in PySCF, 3 runs (17 to 36 atoms): 117 to 2,312 s each on 16 vCPUs (AMD EPYC, Intel Xeon).", "relaxation of the likeliest forms by B3LYP-D4 in C-PCM water, in PySCF, 3 runs (33 to 36 atoms): 569 to 1,936 s each on 16 vCPUs (AMD EPYC, Intel Xeon).", "def2-TZVPD single points in PySCF, in four functionals in SMD water, and in ωB97M-V also in C-PCM and a vacuum, 5 runs (27 to 33 atoms): 983 to 1,693 s each on 8 vCPUs (AMD EPYC, Intel Xeon).", "vibrations by B3LYP-D4 in C-PCM water, in PySCF, 2 runs (30 to 33 atoms): 1,326 to 1,763 s each on 32 vCPUs (AMD EPYC, Intel Xeon).", "a search for forms with more bound waters by a learned potential (OrbMol-v2, with a cheap continuum), with single points by B3LYP-D4 in C-PCM water in PySCF (36 atoms): 100 s on 16 vCPUs (AMD EPYC).", "relaxation with outer waters by B3LYP-D4 in C-PCM water, in PySCF, 3 runs (66 to 72 atoms): 1,699 to 2,152 s each on 32 vCPUs (AMD EPYC).", "def2-TZVPD single points in PySCF, in three functionals in SMD water, 3 runs (66 to 72 atoms): 1,205 to 1,422 s each on 60 vCPUs (Intel Xeon)."]}